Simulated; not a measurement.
{"formula": "CuSeF6", "space_group": "P-1", "property": "band gap", "method": {"name": "HSE06, without phonons or spin–orbit coupling", "program": "dft", "known_error": "In our tests on 44 magnetic insulators of 3d metals, HSE06 missed the measured gap, mostly an edge of absorption, by 0.7 eV on average, and was usually too wide."}, "notes": ["Whether the gap is direct is judged in the zone of the magnetic cell, which is twice as large as the crystal's primitive cell and folds its bands.", "Excitations within a partly filled d shell can absorb light far below this gap.", "The remaining notes are on the crystal's structure and ground state.", "r²SCAN can choose the wrong magnetic order, or give one to a crystal that really has none."], "structure": {"cell": {"a": 4.995, "b": 5.083, "c": 5.375, "alpha": 62.97, "beta": 89.66, "gamma": 61.83}, "sites": [["Cu", "1a", 0, 0, 0], ["Se", "1f", 0.5, 0, 0.5], ["F", "2i", 0.1253, 0.1264, 0.247], ["F", "2i", 0.2441, 0.1363, 0.7476], ["F", "2i", 0.408, 0.4597, 0.2684]], "relaxed_in": "r²SCAN", "starting_structure": "a calculated one from the Alexandria database"}, "values": {"band_gap_eV": 2.87, "gap_type": "indirect", "least_direct_gap_eV": 3.23, "sizes_of_the_largest_moments_within_atomic_spheres_μB": {"Cu": 0.83}}, "ground_state": {"method": "r²SCAN", "program": "dft", "energy_above_hull_meV_per_atom": 142, "band_gap_eV": 0.37, "magnetic_order": "antiferromagnetic"}, "notes_on_the_results": {"notes": ["The remaining notes are on the crystal's structure and ground state.", "The crystal's relaxation began in space group R-3 with 8 atoms in the primitive cell, and didn't keep that symmetry."]}, "run_times": {"this_property": ["HSE06 single point with band energies (16 atoms, 40 k-points, bands at 7 k-points, spin-polarised): 34 s on 16 vCPUs (AMD EPYC)."]}}